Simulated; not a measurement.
{"series": "added H, on bare Rh(100)", "what_changes": "the coverage", "about": "These values are gathered from the members' own records, and the series may have further members that aren't given here. A pair of members is compared in the methods that have both. The methods disagree on it if two put it in opposite orders, each by more than any stated margin, and it's otherwise too close to tell if one is within that margin. Signs are counted likewise. A percentage is null where the mean size is within the margin. Agreement between methods doesn't show that they're right.", "quantities": [{"quantity": "the mean energy of 1/2 H₂(g) → H(surface), in eV", "methods_and_checks": ["r²SCAN+rVV10, on the lowest structures that a search on learned potentials and DFT's relaxations found. A mean or a change counts from the starting surface. RPBE and rev-vdW-DF2 are single points on the r²SCAN+rVV10 structures and lattice, and of those only rev-vdW-DF2 has dispersion. The cell keeps the untreated lattice, so a modified layer can be strained. Energies have no zero-point, thermal or spin–orbit terms, and none is a barrier. Against measurements, r²SCAN+rVV10 overbound atoms on metals by a mean 12% of their bonds (28% for halogens), where RPBE erred by 5%, and its shifts of levels were off by 38%. Both missed our marks."], "members": [{"member": "0.9 per nm², or 1/16 for each (1×1) cell of the unreconstructed face", "note": "The added atoms lie on the surface, and break none of its back bonds. Its own record lists a doubt.", "r²SCAN+rVV10": -0.64, "RPBE": -0.34, "rev-vdW-DF2": -0.51}, {"member": "3.5 per nm², or 1/4 for each (1×1) cell of the unreconstructed face", "note": "The added atoms lie on the surface, and break none of its back bonds. Its own record lists a doubt.", "r²SCAN+rVV10": -0.64, "RPBE": -0.36, "rev-vdW-DF2": -0.52}, {"member": "7.0 per nm², or 1/2 for each (1×1) cell of the unreconstructed face", "note": "The added atoms lie on the surface, and break none of its back bonds. Its own record lists a doubt.", "r²SCAN+rVV10": -0.64, "RPBE": -0.36, "rev-vdW-DF2": -0.52}, {"member": "10.5 per nm², or 3/4 for each (1×1) cell of the unreconstructed face", "note": "The added atoms lie on the surface, and break none of its back bonds. Its own record lists a doubt.", "r²SCAN+rVV10": -0.63, "RPBE": -0.34, "rev-vdW-DF2": -0.5}, {"member": "13.9 per nm², or 1 for each (1×1) cell of the unreconstructed face", "note": "The added atoms lie on the surface, and break none of its back bonds. Its own record lists a doubt.", "r²SCAN+rVV10": -0.61, "RPBE": -0.32, "rev-vdW-DF2": -0.49}, {"member": "20.9 per nm², or 3/2 for each (1×1) cell of the unreconstructed face", "note": "The added atoms lie on the surface, and break none of its back bonds. Its own record lists a doubt.", "r²SCAN+rVV10": -0.55, "RPBE": -0.26, "rev-vdW-DF2": -0.43}, {"member": "27.9 per nm², or 2 for each (1×1) cell of the unreconstructed face", "note": "The added atoms lie on the surface, and break none of its back bonds. Its own record lists a doubt.", "r²SCAN+rVV10": -0.47, "RPBE": -0.19, "rev-vdW-DF2": -0.36}], "agreement": {"margin": 0.03, "all methods": {"on_each_member's_sign": {"agree": 7, "disagree": 0}, "on_each_pair's_order": {"agree": 11, "disagree": 0, "too_close_to_tell": 10}}, "RPBE against r²SCAN+rVV10": {"on_each_member's_sign": {"agree": 7, "disagree": 0}, "on_each_pair's_order": {"agree": 11, "disagree": 0, "too_close_to_tell": 10}, "mean_difference": 0.287, "mean_absolute_difference_as_percent_of_the_mean_size": 48.1, "mean_absolute_difference_in_changes_between_members_as_percent_of_their_mean_size": 12.5}, "rev-vdW-DF2 against r²SCAN+rVV10": {"on_each_member's_sign": {"agree": 7, "disagree": 0}, "on_each_pair's_order": {"agree": 11, "disagree": 0, "too_close_to_tell": 10}, "mean_difference": 0.121, "mean_absolute_difference_as_percent_of_the_mean_size": 20.3, "mean_absolute_difference_in_changes_between_members_as_percent_of_their_mean_size": 11.1}}}, {"quantity": "the change of the work function, in eV", "methods_and_checks": ["r²SCAN+rVV10, on the lowest structures that a search on learned potentials and DFT's relaxations found. A mean or a change counts from the starting surface. RPBE and rev-vdW-DF2 are single points on the r²SCAN+rVV10 structures and lattice, and of those only rev-vdW-DF2 has dispersion. The cell keeps the untreated lattice, so a modified layer can be strained. Energies have no zero-point, thermal or spin–orbit terms, and none is a barrier. Against measurements, r²SCAN+rVV10 overbound atoms on metals by a mean 12% of their bonds (28% for halogens), where RPBE erred by 5%, and its shifts of levels were off by 38%. Both missed our marks."], "members": [{"member": "0.9 per nm², or 1/16 for each (1×1) cell of the unreconstructed face", "note": "Its own record lists a doubt.", "r²SCAN+rVV10": 0.04, "RPBE": 0.04, "rev-vdW-DF2": 0.03}, {"member": "3.5 per nm², or 1/4 for each (1×1) cell of the unreconstructed face", "note": "Its own record lists a doubt.", "r²SCAN+rVV10": 0.15, "RPBE": 0.15, "rev-vdW-DF2": 0.12}, {"member": "7.0 per nm², or 1/2 for each (1×1) cell of the unreconstructed face", "note": "Its own record lists a doubt.", "r²SCAN+rVV10": 0.28, "RPBE": 0.29, "rev-vdW-DF2": 0.22}, {"member": "10.5 per nm², or 3/4 for each (1×1) cell of the unreconstructed face", "note": "Its own record lists a doubt.", "r²SCAN+rVV10": 0.44, "RPBE": 0.44, "rev-vdW-DF2": 0.34}, {"member": "13.9 per nm², or 1 for each (1×1) cell of the unreconstructed face", "note": "Its own record lists a doubt.", "r²SCAN+rVV10": 0.61, "RPBE": 0.6, "rev-vdW-DF2": 0.47}, {"member": "20.9 per nm², or 3/2 for each (1×1) cell of the unreconstructed face", "note": "Its own record lists a doubt.", "r²SCAN+rVV10": 0.29, "RPBE": 0.3, "rev-vdW-DF2": 0.15}, {"member": "27.9 per nm², or 2 for each (1×1) cell of the unreconstructed face", "note": "Its own record lists a doubt.", "r²SCAN+rVV10": -0.22, "RPBE": -0.19, "rev-vdW-DF2": -0.35}], "agreement": {"margin": 0.03, "all methods": {"on_each_member's_sign": {"agree": 6, "disagree": 0, "too_close_to_tell": 1}, "on_each_pair's_order": {"agree": 19, "disagree": 0, "too_close_to_tell": 2}}, "RPBE against r²SCAN+rVV10": {"on_each_member's_sign": {"agree": 7, "disagree": 0}, "on_each_pair's_order": {"agree": 20, "disagree": 0, "too_close_to_tell": 1}, "mean_difference": 0.00571, "mean_absolute_difference_as_percent_of_the_mean_size": 3.0, "mean_absolute_difference_in_changes_between_members_as_percent_of_their_mean_size": 4.4}, "rev-vdW-DF2 against r²SCAN+rVV10": {"on_each_member's_sign": {"agree": 6, "disagree": 0, "too_close_to_tell": 1}, "on_each_pair's_order": {"agree": 19, "disagree": 0, "too_close_to_tell": 2}, "mean_difference": -0.0871, "mean_absolute_difference_as_percent_of_the_mean_size": 30.0, "mean_absolute_difference_in_changes_between_members_as_percent_of_their_mean_size": 19.8}}}, {"quantity": "the energy to take off Rh(g), in eV", "methods_and_checks": ["r²SCAN+rVV10. Each value is one local removal from the lowest structure that a search found, with ligands from within 5 Å. What stays behind was only relaxed, so a value is an upper bound, and can jump by several eV between members with the atom that was within reach and how well its hole heals. All the methods share those structures, so their agreement doesn't make such a jump a trend in etching. None has been checked against a measurement. RPBE and rev-vdW-DF2 are single points on the r²SCAN+rVV10 structures and lattice, and of those only rev-vdW-DF2 has dispersion. The cell keeps the untreated lattice, so a modified layer can be strained. Energies have no zero-point, thermal or spin–orbit terms, and none is a barrier."], "members": [{"member": "0.9 per nm², or 1/16 for each (1×1) cell of the unreconstructed face", "note": "Bonds cut: 8 Rh–Rh and 1 Rh–H. Its own record lists a doubt.", "r²SCAN+rVV10": 6.45, "RPBE": 5.46, "rev-vdW-DF2": 6.77}, {"member": "3.5 per nm², or 1/4 for each (1×1) cell of the unreconstructed face", "note": "Bonds cut: 8 Rh–Rh and 2 Rh–H. Its own record lists a doubt.", "r²SCAN+rVV10": 6.5, "RPBE": 5.52, "rev-vdW-DF2": 6.83}, {"member": "7.0 per nm², or 1/2 for each (1×1) cell of the unreconstructed face", "note": "Bonds cut: 8 Rh–Rh and 2 Rh–H. Its own record lists a doubt.", "r²SCAN+rVV10": 6.56, "RPBE": 5.56, "rev-vdW-DF2": 6.88}, {"member": "10.5 per nm², or 3/4 for each (1×1) cell of the unreconstructed face", "note": "Bonds cut: 8 Rh–Rh and 2 Rh–H. Its own record lists a doubt.", "r²SCAN+rVV10": 6.51, "RPBE": 5.47, "rev-vdW-DF2": 6.83}, {"member": "13.9 per nm², or 1 for each (1×1) cell of the unreconstructed face", "note": "Bonds cut: 8 Rh–Rh and 2 Rh–H. Its own record lists a doubt.", "r²SCAN+rVV10": 7.29, "RPBE": 6.16, "rev-vdW-DF2": 7.53}, {"member": "20.9 per nm², or 3/2 for each (1×1) cell of the unreconstructed face", "note": "Bonds cut: 8 Rh–Rh and 3 Rh–H. Its own record lists a doubt.", "r²SCAN+rVV10": 7.56, "RPBE": 6.4, "rev-vdW-DF2": 7.78}, {"member": "27.9 per nm², or 2 for each (1×1) cell of the unreconstructed face", "note": "Bonds cut: 8 Rh–Rh and 4 Rh–H. Its own record lists a doubt.", "r²SCAN+rVV10": 7.8, "RPBE": 6.63, "rev-vdW-DF2": 7.9}], "agreement": {"margin": 0.03, "all methods": {"on_each_member's_sign": {"agree": 7, "disagree": 0}, "on_each_pair's_order": {"agree": 19, "disagree": 0, "too_close_to_tell": 2}}, "RPBE against r²SCAN+rVV10": {"on_each_member's_sign": {"agree": 7, "disagree": 0}, "on_each_pair's_order": {"agree": 19, "disagree": 0, "too_close_to_tell": 2}, "mean_difference": -1.07, "mean_absolute_difference_as_percent_of_the_mean_size": 15.3, "mean_absolute_difference_in_changes_between_members_as_percent_of_their_mean_size": 15.0}, "rev-vdW-DF2 against r²SCAN+rVV10": {"on_each_member's_sign": {"agree": 7, "disagree": 0}, "on_each_pair's_order": {"agree": 20, "disagree": 0, "too_close_to_tell": 1}, "mean_difference": 0.264, "mean_absolute_difference_as_percent_of_the_mean_size": 3.8, "mean_absolute_difference_in_changes_between_members_as_percent_of_their_mean_size": 14.0}}}]}